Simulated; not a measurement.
{"formula": "LuGaSe2", "space_group": "R-3m", "property": "Bader charges", "method": {"name": "r²SCAN+rVV10, with Bader's analysis of the density", "program": "our DFT code", "known_error": "In our tests on over 100 crystals, our DFT code's and VASP's mean charges of an element differed by 0.01 e in the median, and by about 0.3 e at most, in perchlorates, where our DFT code's match a calculation with all the electrons."}, "notes": ["A Bader charge is not an oxidation state: in a salt it's usually smaller, and in an alloy it also counts how the atoms share the space.", "Our own script averages the atoms' charges, and gives any maximum of the density on a bond between two like atoms of a non-metal or metalloid to those atoms."], "caution": "The crystal's structure or ground state is in some doubt; see the notes after the results.", "values": {"mean_charges_e": {"Lu": 1.88, "Ga": 0.59, "Se": -1.24}, "mean_basin_volumes_Å3": {"Lu": 14.6, "Ga": 22.0, "Se": 31.7}}, "structure": {"cell": {"a": 4.003, "c": 21.603}, "sites": [["Lu", "3a", 0, 0, 0], ["Ga", "3b", 0, 0, 0.5], ["Se", "6c", 0, 0, 0.2597]], "relaxed_in": "r²SCAN+rVV10", "starting_structure": "a calculated one from the Alexandria database"}, "ground_state": {"method": "r²SCAN+rVV10", "program": "our DFT code", "energy_above_hull_meV_per_atom": 134, "magnetic_order": "none"}, "notes_on_the_results": {"notes": ["The remaining notes are on the crystal's structure and ground state.", "At its size, the gap in r²SCAN+rVV10 is typically 20 to 40% too narrow, by our tests, and can be under half the real one."]}, "run_times": {"this_property": ["Our DFT code, r²SCAN+rVV10 single point with Bader charges (4 atoms, 400 k-points): 14 s on 4 vCPUs (Intel Xeon)."]}}